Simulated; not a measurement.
{"formula": "CuGa2S4", "space_group": "P-42m", "property": "magnetic moments under pressure", "method": {"name": "r²SCAN, from cells of slightly less and more volume with the shape and atoms relaxed, at 0 K", "program": "dft", "known_error": "In our tests of r²SCAN on three strongly magnetic metals, the net moment's fall with pressure was within 12% of the measured one in two of them, but three times too small in YFe₂, and in 29 crystals whose d ln m/d ln V was 1 or more, another meta-GGA found no magnetic order in half, and typically differed by a factor of two in the rest."}, "caution": "Some of these results are doubtful; see the notes after them.", "values": {"log_moment_slope_with_log_volume": null, "hydrostatic_bulk_modulus_GPa": 54.3}, "structure": {"cell": {"a": 5.086, "c": 5.487}, "sites": [["Cu", "1a", 0, 0, 0], ["Ga", "2f", 0.5, 0, 0.5], ["S", "4n", 0.2578, 0.2578, 0.2439]], "relaxed_in": "r²SCAN", "starting_structure": "a calculated one from the Alexandria database"}, "ground_state": {"method": "r²SCAN", "program": "dft", "energy_above_hull_meV_per_atom": 65, "magnetic_order": "antiferromagnetic"}, "notes_on_the_results": {"notes": ["With 2% less and more volume (steps of 0.02 in ln V), and the shape and atoms relaxed, in the same magnetic order, the pressure changes by +1.15 and −1.02 GPa, which is a bulk modulus of 54.3 GPa. Each 1% of volume changes a by 0.32% and c by 0.37%.", "The integral of the spin density's size, which is 0.10 μB per atom, changes by −6.50% when squeezed and by +14.00% when stretched. Those make no single slope, as where the spin state changes. The squeezed side alone gives a d ln m/d ln V of 3.25 and the stretched side 7.00, and neither counts as a result.", "The remaining notes are on the crystal's structure and ground state.", "DFT often gives a metal weak moments that the real one lacks, so this one's may not be real."]}, "run_times": {"this_property": ["r²SCAN relaxation in a fixed cell, 5 runs (14 atoms, 294 k-points, spin-polarised): from 20 s (1 step) to 28 s (4 steps) on 16 vCPUs (AMD EPYC), summing to 2.0 min."]}}